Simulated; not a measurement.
{"formula": "NiIn2GeO6", "space_group": "R3", "property": "infrared spectrum", "method": {"name": "r²SCAN+U (U = 2.4 eV on Ni), from the harmonic vibrations at Γ and the Born charges, with those charges from Berry phases, and with the electronic permittivity in HSE06", "program": "dft", "known_error": "In our tests of r²SCAN on 200 measured infrared and Raman lines of 41 crystals, half of the frequencies were within 1.6% and nine in ten within 7%, soft ones worst, but no intensity was compared with a measurement; none of those tests was on a magnet."}, "notes": ["By symmetry, the optical modes are 9A + 9E, seen in both Raman and infrared spectra.", "Only a few kinds of bond are examined in naming a mode's motion, so it may also stretch others.", "The lines are at their harmonic, transverse frequencies. Stability away from Γ wasn't calculated. Intensities are areas, averaged over directions and for a mole of the formula as it's written. A relative one has the largest as 100. Brackets give the direction of the field that is absorbed. Only the main shares of the kinetic energy are given.", "The remaining notes are on the crystal's structure and ground state.", "In our tests on oxides of divalent Mn or Ni, the gap in r²SCAN with a U was mostly too narrow, by up to 1.8 eV.", "r²SCAN+U can choose the wrong magnetic order, or give one to a crystal that really has none."], "caution": "Some of these results are doubtful; see the notes after them.", "structure": {"cell": {"a": 5.249, "c": 13.786}, "sites": [["Ni", "3a", 0, 0, 0], ["In", "3a", 0, 0, 0.2161], ["In", "3a", 0, 0, 0.7192], ["Ge", "3a", 0, 0, 0.506], ["O", "9b", 0.0277, 0.7292, 0.5972], ["O", "9b", 0.0493, 0.3364, 0.1039]], "relaxed_in": "r²SCAN+U (U = 2.4 eV on Ni)", "starting_structure": "a calculated one from the Alexandria database"}, "values": {"infrared_active_lines": 18, "strongest_line_cm-1": 461, "its_intensity_km_per_mol": 2357, "total_intensity_km_per_mol": 6875, "highest_polar_longitudinal_frequency_cm-1": 678, "lines": [{"frequency_cm-1": 139, "symmetry": "A (∥ c)", "relative_intensity": 0, "raman_active": true, "kinetic_energy": "In 77%"}, {"frequency_cm-1": 183, "symmetry": "E (⊥ c)", "relative_intensity": 0, "raman_active": true, "kinetic_energy": "In 89%"}, {"frequency_cm-1": 186, "symmetry": "A (∥ c)", "relative_intensity": 3, "raman_active": true, "kinetic_energy": "In 43%, Ni 39%"}, {"frequency_cm-1": 215, "symmetry": "E (⊥ c)", "relative_intensity": 1, "raman_active": true, "kinetic_energy": "Ni 52%, In 31%"}, {"frequency_cm-1": 252, "symmetry": "A (∥ c)", "relative_intensity": 28, "raman_active": true, "kinetic_energy": "Ni 37%, O 37%, In 20%"}, {"frequency_cm-1": 268, "symmetry": "E (⊥ c)", "relative_intensity": 10, "raman_active": true, "kinetic_energy": "Ge 31%, O 27%, Ni 27%"}, {"frequency_cm-1": 296, "symmetry": "E (⊥ c)", "relative_intensity": 3, "raman_active": true, "kinetic_energy": "O 91%"}, {"frequency_cm-1": 343, "symmetry": "E (⊥ c)", "relative_intensity": 36, "raman_active": true, "kinetic_energy": "O 79%, Ge 20%"}, {"frequency_cm-1": 347, "symmetry": "A (∥ c)", "relative_intensity": 33, "raman_active": true, "kinetic_energy": "Ge 52%, O 39%"}, {"frequency_cm-1": 416, "symmetry": "E (⊥ c)", "relative_intensity": 38, "raman_active": true, "kinetic_energy": "O 92%"}, {"frequency_cm-1": 434, "symmetry": "A (∥ c)", "relative_intensity": 0, "raman_active": true, "kinetic_energy": "O 98%"}, {"frequency_cm-1": 461, "symmetry": "E (⊥ c)", "relative_intensity": 100, "raman_active": true, "kinetic_energy": "O 86%", "motion": "stretches Ge–O"}, {"frequency_cm-1": 473, "symmetry": "A (∥ c)", "relative_intensity": 18, "raman_active": true, "kinetic_energy": "O 98%"}, {"frequency_cm-1": 526, "symmetry": "A (∥ c)", "relative_intensity": 12, "raman_active": true, "kinetic_energy": "O 98%", "motion": "stretches Ge–O"}, {"frequency_cm-1": 541, "symmetry": "E (⊥ c)", "relative_intensity": 6, "raman_active": true, "kinetic_energy": "O 97%"}, {"frequency_cm-1": 615, "symmetry": "A (∥ c)", "relative_intensity": 0, "raman_active": true, "kinetic_energy": "O 100%"}, {"frequency_cm-1": 633, "symmetry": "E (⊥ c)", "relative_intensity": 1, "raman_active": true, "kinetic_energy": "O 98%"}, {"frequency_cm-1": 663, "symmetry": "A (∥ c)", "relative_intensity": 1, "raman_active": true, "kinetic_energy": "O 100%", "motion": "stretches Ge–O"}]}, "ground_state": {"method": "r²SCAN+U", "program": "dft", "energy_above_hull_meV_per_atom": 51, "magnetic_order": "antiferromagnetic"}, "notes_on_the_results": {"notes": ["Those differ slightly, which adds to the error of any difference between the runs, and can by itself fail a check.", "The field's k-mesh was a little too coarse. So HSE06's response is corrected by half of the change that PBEsol+U shows from that mesh to a converged one, since HSE06's electronic permittivity changed by about that share in our tests. Uncorrected, the mean electronic permittivity is 4.14. In our tests HSE06's electronic permittivity was 5% below the measured one in MnO, and 7 to 25% below PBEsol+U's in four oxides.", "The Born charges, as means over directions and each element's atoms, are 2.16 for Ni, 3.37 for In, 4.12 for Ge and −2.17 for O. A line's dipole needn't follow from the mean Born charges, since their principal values run from −2.79 to −1.62 for O."]}, "run_times": {"this_property": ["r²SCAN+U finite-difference Γ-point phonons with their ground state (20 atoms, 75 k-points, spin-polarised): 11 min on 16 vCPUs (Intel Xeon).", "r²SCAN+U single point with Berry-phase polarisation, 21 runs (20 atoms, 6×6×6 k-mesh, spin-polarised): 18 s to 2.7 min each on 16 vCPUs, summing to 26 min.", "HSE06 single point (20 atoms, 25 k-points, spin-polarised): 30 s on 16 vCPUs (Intel Xeon).", "HSE06 DFPT permittivity and Born charges with their ground state (20 atoms, 25 k-points, spin-polarised): 13 min on 32 vCPUs (Intel Xeon).", "PBEsol+U single point (20 atoms, 49 k-points, spin-polarised): 16 s on 4 vCPUs (Intel Xeon).", "PBEsol+U single point (20 atoms, 196 k-points, spin-polarised): 18 s on 16 vCPUs (Intel Xeon).", "PBEsol+U single point with band energies, 2 runs (20 atoms, 196 k-points, spin-polarised): 10 s (bands at 46 k-points) and 20 s (bands at 13 k-points) on 16 vCPUs.", "PBEsol+U DFPT permittivity and Born charges with their ground state (20 atoms, 25 k-points, spin-polarised): 2.6 min on 16 vCPUs (Intel Xeon).", "PBEsol+U DFPT permittivity and Born charges with their ground state (20 atoms, 75 k-points, further k-points of its own for the field's response, spin-polarised): 20 s on 16 vCPUs (AMD EPYC).", "Together these used 18 vCPU-hours."]}}